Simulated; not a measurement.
{"material": "amorphous Ge₁₂Se₈₈", "family": "infrared chalcogenide glasses", "design": {"base": "Se", "second": "Ge", "second_percent": 12, "third": null, "third_percent": 0, "fourth": null, "fourth_percent": 0}, "nominal_atomic_percent": {"Ge": 12.0, "Se": 88.0}, "method": "One cell of this glass, which learned potentials quenched from the melt and DFT then relaxed. One cell's values scatter about the glass's. The melts were cooled under a load, which was chosen to bring six trial glasses near their measured densities. So fast a quench leaves more disorder than a real glass has, and the composition may really crystallise or unmix. VASP then calculated the cells in r²SCAN+rVV10 at one k-point, without spin. A cell counts as relaxed if no force is over 0.15 eV/Å. A learned potential proposes how the ions follow a strain or a field, and directions in which it slides are pinned. That can leave one cell's modulus a fifth too high. The moduli are Voigt's averages, an upper bound. Neighbours are counted within 0.4 Å of the sum of their covalent radii but not across four-membered rings, and their means are over the atoms. The mean bond length averages each kind of bond's median. The formation energy is from the elements' crystals and molecules, whose runs had their own cutoff and k-meshes, with no correction. The electrons' responses are plain r²SCAN's. The spectrum is of independent electrons on a finer mesh, with the empty bands raised by HSE06's shift. Tauc's line is fitted where α is 100,000 to 400,000 per cm. The index is at 1550 nm, from that spectrum alone. The index leaves out the defects' absorption, below the Tauc gap or under 0.25 eV in r²SCAN. A nearly gapless cell's index can be a fifth from the others'.", "check_against_measurements": {"summary": "Against measurements on chalcogenide films and glasses, this method's mean error, and its root-mean-square error in a change, were: density 3% low and 4% (32 cases, and 1 with no value); Young's modulus 14% low and 20% (32 cases); index 7% high and 11% (18 cases); dielectric constant κ 4% high and 24% (8 cases, and 2 with no value); Tauc gap 22% low and 29% (27 cases). Over amorphous materials of all sorts, they were 1% high and 2% for 50 bond lengths, and 1% high and 13% for 53 coordination numbers. Between like materials the Tauc gap did no better than predicting no change. There were too few cases to judge dielectric constant κ. No formation energy or thermal conductivity was compared.", "properties": {"density": {"bar": "met", "least_change_taken_as_resolved": "10%"}, "Young's modulus": {"bar": "missed, with an error in a change of 20%, against a bar of 13% and 44% for predicting no change", "least_change_taken_as_resolved": "22%"}, "refractive index": {"bar": "missed, with an error in a change of 11%, against a bar of 3.5% and 22% for predicting no change", "least_change_taken_as_resolved": "13%"}, "mean bond length": {"bar": "missed, with an error in a change of 2.7% among films, against a bar of 2% and 22% for predicting no change", "least_change_taken_as_resolved": "4%"}, "mean coordination number": {"bar": "missed, with an error in a change of 13% (15% among films), against a bar of 10% and 69% for predicting no change", "least_change_taken_as_resolved": "17%"}}, "failed": {"Tauc gap, between like materials": "an error in a change of 29%, against a bar of 9% and 24% for predicting no change"}}, "atoms_in_the_cell": {"Ge": 12, "Se": 88}, "density_g_per_cm3": 4.175, "youngs_modulus_gpa": 11.956, "mean_coordination": 2.24, "mean_bond_length_angstrom": 2.364, "formation_energy_ev_per_atom": -0.018, "static_dielectric_constant": 7.753, "refractive_index": 2.544, "tauc_gap_ev": 1.596, "bulk_modulus_gpa": 10.113, "shear_modulus_gpa": 4.588, "electronic_dielectric_constant": 6.413, "hse06_gap_between_levels_at_gamma_ev": 1.68, "failures": [], "structure_from_the_learned_potential": {"cubic_cell_side_angstrom": 14.627, "positions_angstrom": {"Ge": [[12.463, 5.753, 7.091], [6.583, 1.277, 3.345], [12.017, 5.672, 11.011], [3.827, 0.963, 4.664], [0.846, 5.732, 6.398], [3.796, 3.745, 6.782], [7.797, 14.597, 12.651], [3.407, 8.784, 2.057], [11.561, 0.831, 5.429], [3.873, 6.366, 4.383], [9.852, 13.811, 7.983], [8.83, 2.866, 13.147]], "Se": [[3.144, 2.423, 9.907], [13.854, 4.001, 6.296], [10.832, 3.087, 5.702], [6.531, 5.748, 11.614], [6.001, 0.969, 5.638], [13.466, 8.45, 3.554], [11.672, 8.689, 12.834], [12.472, 0.679, 3.242], [8.536, 2.46, 8.602], [14.587, 4.608, 0.539], [6.398, 7.284, 7.865], [9.762, 13.925, 5.598], [13.189, 0.119, 7.023], [3.888, 3.765, 13.87], [10.913, 11.053, 1.13], [1.382, 8.791, 0.798], [7.592, 10.905, 6.105], [6.001, 13.448, 0.753], [6.2, 5.984, 13.876], [12.285, 7.291, 1.897], [11.273, 4.843, 8.931], [1.561, 5.954, 4.174], [5.704, 14.457, 11.518], [13.206, 11.776, 13.155], [5.003, 2.665, 8.526], [12.949, 10.057, 9.721], [14.372, 11.246, 8.156], [1.316, 3.295, 1.891], [3.899, 8.505, 12.639], [2.605, 0.518, 14.344], [4.271, 6.578, 2.044], [4.415, 1.715, 2.501], [2.758, 9.588, 4.215], [2.544, 0.031, 9.876], [8.575, 2.939, 6.306], [10.106, 3.962, 0.217], [6.087, 12.407, 10.443], [1.013, 2.354, 12.136], [2.615, 5.462, 7.92], [7.883, 0.206, 8.782], [14.064, 6.891, 11.026], [9.849, 1.008, 12.058], [11.558, 12.927, 14.488], [1.714, 13.358, 6.472], [7.472, 13.821, 2.536], [6.596, 11.196, 12.394], [8.734, 7.726, 1.742], [6.973, 1.726, 14.09], [10.762, 6.492, 5.59], [7.948, 3.227, 3.064], [12.929, 11.744, 4.332], [2.781, 11.027, 10.285], [9.847, 2.409, 1.922], [5.553, 10.944, 7.239], [2.217, 2.275, 5.796], [8.616, 4.435, 11.387], [8.58, 12.329, 12.965], [12.843, 5.063, 2.176], [11.7, 0.487, 8.792], [11.382, 11.591, 10.404], [1.651, 9.976, 8.516], [3.504, 13.612, 8.073], [8.644, 7.279, 8.642], [5.317, 4.673, 5.196], [5.273, 8.977, 9.01], [7.491, 8.018, 14.398], [7.36, 8.082, 3.599], [1.966, 12.987, 13.853], [3.017, 13.334, 4.547], [4.046, 7.225, 10.728], [14.143, 13.747, 3.709], [0.116, 13.279, 12.337], [14.116, 7.431, 7.388], [5.113, 10.063, 1.011], [10.019, 8.216, 7.012], [4.181, 12.227, 1.493], [12.3, 3.616, 12.184], [13.628, 7.496, 13.268], [0.902, 1.07, 1.366], [2.08, 4.487, 12.745], [13.957, 2.896, 10.651], [10.293, 6.818, 12.259], [7.163, 10.456, 3.857], [2.027, 9.904, 12.202], [14.626, 10.039, 2.236], [4.37, 8.422, 5.474], [10.857, 11.912, 3.313], [9.76, 11.535, 8.665]]}}, "structure_relaxed_by_dft": {"cubic_cell_side_angstrom": 14.598, "positions_angstrom": {"Ge": [[12.501, 5.694, 7.124], [6.645, 1.183, 3.188], [11.951, 5.583, 11.035], [3.883, 0.843, 4.563], [0.904, 5.674, 6.378], [3.873, 3.673, 6.629], [7.714, 14.592, 12.542], [3.197, 8.802, 2.087], [11.689, 0.827, 5.431], [3.849, 6.331, 4.305], [9.896, 13.772, 7.965], [8.676, 2.896, 13.043]], "Se": [[3.413, 2.616, 9.966], [13.907, 3.921, 6.391], [10.919, 3.083, 5.59], [6.441, 5.694, 11.711], [6.064, 0.989, 5.509], [13.364, 8.331, 3.666], [11.468, 8.492, 13.092], [12.628, 0.539, 3.263], [8.567, 2.45, 8.42], [14.219, 4.185, 0.715], [6.557, 7.576, 7.703], [9.819, 13.976, 5.588], [13.248, 0.132, 7.1], [3.816, 4.003, 13.927], [10.856, 10.892, 1.244], [1.178, 8.681, 0.85], [7.667, 11.102, 5.859], [6.322, 13.134, 0.746], [6.37, 6.299, 13.945], [12.21, 7.15, 1.993], [11.175, 4.889, 8.911], [1.54, 5.868, 4.116], [5.645, 14.368, 11.383], [13.054, 11.595, 13.112], [5.073, 2.547, 8.38], [12.926, 10.018, 9.665], [14.38, 11.267, 8.179], [1.234, 3.076, 2.051], [3.686, 8.432, 12.735], [2.357, 0.585, 14.039], [4.183, 6.634, 1.967], [4.442, 1.323, 2.293], [2.569, 9.533, 4.274], [2.309, 0.368, 9.915], [8.636, 2.866, 6.118], [9.949, 4.086, 0.06], [6.144, 12.337, 10.313], [1.227, 3.056, 12.228], [2.755, 5.415, 7.801], [7.904, 0.204, 8.717], [13.941, 6.879, 11.115], [9.779, 1.055, 12.0], [11.528, 12.755, 14.564], [1.774, 13.43, 6.599], [7.689, 13.71, 2.551], [6.67, 11.124, 12.247], [8.871, 7.816, 1.721], [6.841, 1.739, 13.982], [10.845, 6.467, 5.559], [7.976, 3.167, 2.913], [12.831, 11.608, 4.57], [2.655, 11.108, 10.484], [9.846, 2.407, 1.703], [5.572, 11.152, 6.91], [2.271, 2.244, 5.594], [8.358, 4.355, 11.191], [8.578, 12.357, 12.878], [12.608, 4.885, 2.309], [11.705, 0.479, 8.83], [11.303, 11.488, 10.383], [1.741, 10.074, 8.596], [3.41, 13.688, 8.385], [8.778, 7.5, 8.49], [5.374, 4.665, 5.046], [5.691, 9.514, 8.658], [7.678, 8.304, 14.357], [7.37, 8.087, 3.508], [1.941, 12.929, 13.742], [3.132, 13.165, 4.731], [3.378, 6.736, 11.163], [14.166, 13.474, 3.819], [14.584, 13.116, 12.336], [14.166, 7.365, 7.432], [4.877, 10.104, 1.017], [10.263, 8.324, 6.88], [4.262, 12.361, 1.54], [12.264, 3.519, 12.206], [13.458, 7.326, 13.4], [0.958, 0.871, 1.413], [2.285, 5.277, 12.913], [14.036, 2.885, 10.772], [10.165, 6.659, 12.259], [7.044, 10.427, 3.697], [1.854, 9.871, 12.308], [14.453, 9.955, 2.306], [4.299, 8.394, 5.395], [10.823, 11.791, 3.418], [9.743, 11.473, 8.564]]}}, "run_times": ["melt and quench on a learned NEP in LAMMPS, and an anneal on PET-MAD-S 1.6, 6 runs (100 atoms): 1,196 to 1,270 s each on 4 vCPUs (AMD EPYC).", "r²SCAN+rVV10 relaxation in VASP, 6 runs (100 atoms): 624 to 2,617 s each on 16 vCPUs (AMD EPYC).", "r²SCAN response to a field in VASP, with no result: 91 s on 16 vCPUs (AMD EPYC).", "r²SCAN+rVV10 elastic constants in VASP, 6 runs (100 atoms): 658 to 1,378 s each on 16 vCPUs (AMD EPYC, Intel Xeon).", "HSE06 levels in VASP, 4 runs (100 atoms): 181 to 1,139 s each on 16 vCPUs (AMD EPYC).", "r²SCAN optical spectrum in VASP, 4 runs (100 atoms): 422 to 878 s each on 16 vCPUs (AMD EPYC).", "r²SCAN response to a field in VASP, 3 runs (100 atoms): 1,862 to 2,674 s each on 16 vCPUs (AMD EPYC).", "r²SCAN+rVV10 force constants in VASP, 3 runs (100 atoms): 480 to 837 s each on 16 vCPUs (AMD EPYC, Intel Xeon)."]}